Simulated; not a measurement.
{"formula": "C16H13BF2O3", "space_group": "P-1", "property": "orbital make-up of the electronic states", "method": {"name": "r²SCAN+rVV10, with Löwdin's projections of the states", "program": "our DFT code", "known_error": "In our tests on 61 crystals, our DFT code and VASP agreed within 0.05 eV on a centre and 1 point on a share nine times in ten, but another choice of orbitals often changes a share by 10 to 60% of itself, and typically moves a centre by 0.1 eV, or by 0.3 for an early metal's d and 0.7 for a metal's p."}, "notes": ["Our DFT code projects the states on free atoms' orbitals, made orthogonal by Löwdin's method, and our own script averages over energy, so counts and shares are approximate.", "A shell's centre is the mean energy of the middle 80% of its filled states, over all its element's atoms, and its marks are the means around their 10% and 90% points. Its count includes its share of the bonds, so a formally empty shell has one too.", "Energies are from the valence-band top, and states are counted down to −12 eV. A shell may have gaps between its marks, so its centre is a mean and needn't be a level. Weight in a distant band can pull a mark far out, and the centre too.", "The shares of the highest filled and the lowest empty state are means over any states that are degenerate with them. Those within 0.3 eV can differ, since a flatter band nearby can outweigh that state.", "The rest of the states lies in shells that aren't named, such as most elements' outer s, or in no orbital, as between the atoms."], "caution": "Some of these results are doubtful; see the notes after them.", "values": {"filled_shells": {"C 2p": {"electrons_per_atom": 2.8, "centre_eV": -5.01, "lower_mark_eV": -9.5, "upper_mark_eV": -1.2}, "H 1s": {"electrons_per_atom": 0.7, "centre_eV": -5.83, "lower_mark_eV": -9.8, "upper_mark_eV": -3.0}, "B 2p": {"electrons_per_atom": 0.9, "centre_eV": -7.63, "lower_mark_eV": -10.6, "upper_mark_eV": -4.7}, "O 2p": {"electrons_per_atom": 4.4, "centre_eV": -4.98, "lower_mark_eV": -9.5, "upper_mark_eV": -1.7}, "F 2p": {"electrons_per_atom": 5.5, "centre_eV": -4.9, "lower_mark_eV": -7.6, "upper_mark_eV": -3.4}}, "shares_within_0.3_eV_of_the_valence_band_top_percent": {"C 2p": 80, "O 2p": 17, "H 1s": 1, "the rest": 1}, "shares_within_0.3_eV_of_the_conduction_band_bottom_percent": {"C 2p": 78, "O 2p": 18, "F 2p": 1, "the rest": 2}, "shares_of_the_highest_filled_state_percent": {"C 2p": 82, "O 2p": 16, "H 1s": 1, "F 2p": 1, "the rest": 1}, "shares_of_the_lowest_empty_state_percent": {"C 2p": 78, "O 2p": 18, "F 2p": 1, "the rest": 2}}, "structure": {"cell": {"a": 7.498, "b": 8.806, "c": 10.733, "alpha": 74.32, "beta": 80.76, "gamma": 70.6}, "sites": [["C", "2i", 0.0141, 0.2377, 0.3842], ["C", "2i", 0.0229, 0.5197, 0.1929], ["C", "2i", 0.0878, 0.465, 0.6932], ["C", "2i", 0.0945, 0.6062, 0.5945], ["C", "2i", 0.1241, 0.2205, 0.2698], ["C", "2i", 0.1281, 0.3624, 0.1726], ["C", "2i", 0.1973, 0.9846, 0.7869], ["C", "2i", 0.2124, 0.5958, 0.4744], ["C", "2i", 0.235, 0.8318, 0.8753], ["C", "2i", 0.2756, 0.9954, 0.6594], ["C", "2i", 0.3173, 0.2015, 0.0262], ["C", "2i", 0.3377, 0.4485, 0.4482], ["C", "2i", 0.3524, 0.6905, 0.8371], ["C", "2i", 0.3938, 0.8555, 0.6204], ["C", "2i", 0.4399, 0.4485, 0.3285], ["C", "2i", 0.4348, 0.7014, 0.7095], ["H", "2i", 0.0082, 0.1285, 0.4588], ["H", "2i", 0.0294, 0.6272, 0.1162], ["H", "2i", 0.1036, 0.0943, 0.8165], ["H", "2i", 0.171, 0.3425, 0.6811], ["H", "2i", 0.1757, 0.8234, 0.9749], ["H", "2i", 0.2039, 0.0983, 0.2557], ["H", "2i", 0.2136, 0.1362, 0.0342], ["H", "2i", 0.2425, 0.1136, 0.5895], ["H", "2i", 0.3545, 0.3347, 0.5212], ["H", "2i", 0.3811, 0.5714, 0.9056], ["H", "2i", 0.3779, 0.2283, 0.9267], ["H", "2i", 0.4289, 0.1257, 0.0908], ["H", "2i", 0.4499, 0.8662, 0.52], ["B", "2i", 0.3304, 0.7492, 0.2716], ["O", "2i", 0.1956, 0.7358, 0.3879], ["O", "2i", 0.2269, 0.3595, 0.0571], ["O", "2i", 0.4272, 0.5866, 0.2405], ["F", "2i", 0.232, 0.8539, 0.1674], ["F", "2i", 0.4659, 0.8123, 0.2955]], "relaxed_in": "r²SCAN+rVV10", "starting_structure": "a measured one from the Crystallography Open Database"}, "ground_state": {"method": "r²SCAN+rVV10", "program": "our DFT code", "energy_above_hull_meV_per_atom": 177, "magnetic_order": "none"}, "notes_on_the_results": {"notes": ["What a shell has below the lowest energy that is counted, as in the 2s bands of N, O and F, is left out, so its count can be short. That limit may run through a band here, so the marks and centres of B 2p may depend on it.", "The remaining notes are on the crystal's structure and ground state.", "Its volume ends 10% smaller and its cell's a ends 7% shorter than in the measured structure from which it began. The calculation leaves out thermal and zero-point expansion.", "In our tests on crystals of molecules, so narrow a gap in r²SCAN+rVV10 was typically 25 to 40% narrower than HSE06's, which may itself be too narrow."]}, "run_times": {"this_property": ["Our DFT code, r²SCAN+rVV10 single point with density of states (70 atoms, 36 k-points, 336-point k-mesh for the density of states): 4.9 min on 16 vCPUs (Intel Xeon)."]}}